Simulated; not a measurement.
{"film": "amorphous In–Ga–Zn oxide (In:Ga:Zn = 2:1:3)", "defect": "one H in an oxygen vacancy", "method": "Plane-wave PAW DFT in VASP 6.6.1, with the potentials In_d, Ga_d_GW, Zn, O and H, at 450 eV, in a periodic amorphous cell of about 72 metal atoms, made self-consistent at the one k-point (¼, ¼, ¼). Each run begins with a rough one in PBEsol, which in a charged cell gives a BRMIX warning, as it starts from neutral atoms. Every run is a single point at a structure that r²SCAN relaxed in our DFT code, in a cell that a learned potential had quenched. A defect's structure is a minimum from a search about one site. It needn't be the lowest there, nor its charge the stable one. The cell has one defect for about 100 O, and a uniform background cancels any charge. Its O are matched to the perfect film's by the least movement, which also names any vacant site, and a distance from the defect is from the nearest of that site and its H. r²SCAN and LAK are meta-GGAs, and HSE06 is a screened hybrid. A quadrupole coupling, as NMR sees it, is C_Q = eQV_zz/h, where V_zz is the largest principal value in size of the electric field gradient at the nucleus, with the atoms at rest and no spin. η is that tensor's asymmetry, from 0 to 1, and near 1 the sign of C_Q means little. Q is 2.85783 for ²H, −25.58 for ¹⁷O, 772 for ¹¹⁵In, 107 for ⁷¹Ga and 122 for ⁶⁷Zn, in mb (Pyykkö, Mol. Phys. 116, 1328, 2018), the last good to 8%. The cores are frozen, so their polarisation is left out. The atoms described are any H, any hydroxyl's O, the nearest metal to any H on metal and, where electrons are trapped, the nearby metal or pair of metals whose spheres gain most s electrons in r²SCAN. Beside an H, those must also match the metals that hold the electrons in our DFT code. If that leaves no O or no metal, the most changed one is added, which is that within 4 Å whose 1s level the defect moves most, up or down. In, Ga and Zn count as bonded to O within 2.65, 2.35 and 2.5 Å, and to H within 2.45, 2.2 and 2.25, and H to O within 1.3.", "film's_making": "The film is modelled by 7 cubic, periodic and stoichiometric cells of 162 atoms, with no surface and no hydrogen of their own. A learned potential cooled each from a melt, at 10 K/ps from 1,900 to 700 K, at no pressure. 3 more of this film's cells were dropped for beginning to crystallise. r²SCAN relaxed the cells to zero pressure, though a cube keeps a shear stress of about 1 GPa, and aged them: it put a vacancy (neutral, and +2) or a proton at each O, or a hydride beside each metal atom, relaxed, undid that and relaxed again, and kept any form that was over 0.04 eV lower with no O–O or metal–metal bond. A wider search can still find lower ones. A sputtered or ALD film isn't made so, and its structure may differ.", "known_errors": "Against PySCF's r²SCAN with all electrons in 11 small molecules, the gradients at In, Ga and Zn were on average 10 to 12% too small with the usual potentials, and 2 to 4% with semicore ones, which free the next s and p shells. With either they were about 4% too small at O, and 3% too large at H. In four cells of amorphous InGaZnO₄, semicore potentials raised In's by 10%, Ga's by 9% and Zn's by 4%. No value here is corrected for that. In five defects' cells with the usual potentials, a cutoff of 600 eV or four k-points moved an element's in r²SCAN by under 1% on average. No larger cell was tried, and no second code has repeated a film.", "lab_check": "Against seven measured couplings of Zn, Ga and O in crystalline oxides and hydroxides, r²SCAN's median miss was 20%, which misses our bar of 15%, LAK's 20% and HSE06's 18%. r²SCAN's were 20 to 26% too small at three Ga, 43% at the one Zn, and up to 17% too large at three O. With semicore potentials, which we tried afterwards, its median miss was 18%. We found none at In or H, or in a film.", "series": "Quadrupole couplings: single H atoms in oxygen vacancies in amorphous In–Ga–Zn oxide (In:Ga:Zn = 2:1:3)", "cell": {"name": "cell 6, site 136, from a later search", "atoms_with_no_defect": "In24 Ga12 Zn36 O90", "side_Å": 12.56, "film's_density_g/cm³": 6.06}, "charge": "−1", "hydrogen_is": "H on metal", "metals_about_the_vacant_site_in_the_perfect_film": "InZn3", "atoms_within_4_Å_of_the_defect_or_described_below,_by_their_numbers_in_this_cell,_xyz_in_Å": "the vacant site: 1.35 0.76 -0.93; H 161: 0.00 0.00 0.00; In 14: 2.56 1.02 0.01; Zn 48: 0.35 -1.15 -1.14; Zn 45: -1.66 0.26 -0.07; Zn 64: 0.31 2.44 -0.98; Zn 67: 1.83 1.06 -2.85; O 143: 1.22 -0.27 2.16; O 90: -1.72 -1.51 -1.23; O 155: -1.39 2.21 -0.07; O 132: 0.46 -0.43 -3.13; O 96: 0.19 -2.62 0.42; Ga 30: 0.47 -1.99 2.13; O 107: 3.42 -0.94 0.32; O 154: 1.64 2.39 1.51; O 83: 3.70 0.14 -2.71; Zn 37: 3.42 -1.50 -1.55; O 109: -0.24 2.73 -2.91; O 122: -2.96 0.15 1.37; O 148: 1.73 -2.39 -1.80; O 82: 2.84 2.80 -3.05; Ga 33: 0.91 1.37 2.91; O 127: 4.57 1.92 -0.20; O 144: 0.83 4.33 -0.72; Zn 51: -1.14 3.08 1.68; O 99: -0.85 1.81 3.15; In 1: -1.77 -3.35 -0.23; O 74: -2.23 0.68 -3.05; In 22: 4.69 2.14 -2.28; In 0: -0.59 1.14 -4.38; O 77: -1.08 -2.52 2.90", "about_this_form": ["In r²SCAN this form's highest filled level lies over the conduction edge or within 0.3 eV of it, so in a larger cell the band may take its electrons.", "Its H is bonded as at charge +1, and metals nearby trap the two further electrons. Except in Ga-rich films with no In, such forms nearly always lie over their site's form at +1 in HSE06, even with the Fermi level at the conduction edge."], "nuclei": [{"nucleus": "²H of atom 161", "is": "an H on metal", "neighbours_(and_how_many_O_each_metal_has)": "Zn at 1.65 Å (4 O), Zn at 1.68 Å (3 O); nearest O at 2.50 and 2.60 Å", "C_Q_MHz": {"r²SCAN": 0.045, "LAK": 0.046, "HSE06": 0.047}, "η": {"r²SCAN": 0.96, "LAK": 0.97, "HSE06": 0.95}}, {"nucleus": "¹⁷O of atom 74", "is": "the most changed O within 4 Å", "neighbours_(and_how_many_O_each_metal_has)": "In at 2.06 Å (6 O), In at 2.09 Å (6 O), In at 2.16 Å (6 O)", "from_the_defect_Å": 3.84, "in_the_perfect_film": "In at 2.09 Å (6 O), In at 2.13 Å (6 O), In at 2.28 Å (6 O), Zn at 2.32 Å (4 O)", "moved_from_there_Å": 0.22, "in_the_perfect_film_in_r²SCAN": {"C_Q_MHz": -2.68, "η": 0.29}, "C_Q_MHz": {"r²SCAN": 3.96, "LAK": 3.63, "HSE06": 4.25}, "η": {"r²SCAN": 0.84, "LAK": 0.88, "HSE06": 0.83}}, {"nucleus": "⁶⁷Zn of atom 48", "is": "the nearest metal to an H on metal", "neighbours": "O at 1.97, 2.10, 2.12 and 2.14 Å; H at 1.65 Å; nearest metal Zn at 2.67 Å", "from_the_defect_Å": 1.65, "in_the_perfect_film": "O at 2.00, 2.00, 2.06, 2.12 and 2.17 Å; nearest metal Zn at 2.95 Å", "moved_from_there_Å": 0.21, "in_the_perfect_film_in_r²SCAN": {"C_Q_MHz": 11.4, "η": 0.35}, "C_Q_MHz": {"r²SCAN": -23.2, "LAK": -23.9, "HSE06": -24.2}, "η": {"r²SCAN": 0.71, "LAK": 0.7, "HSE06": 0.65}}, {"nucleus": "¹¹⁵In of atom 14", "is": "a metal with a share of the trapped electrons", "neighbours": "O at 2.17, 2.21 and 2.23 Å; nearest metal Zn at 2.85 Å", "from_the_defect_Å": 1.56, "in_the_perfect_film": "O at 2.08, 2.13, 2.14, 2.17, 2.31 and 2.50 Å; nearest metal Ga at 3.13 Å", "moved_from_there_Å": 0.65, "s_electrons_gained_in_r²SCAN": 0.2, "in_the_perfect_film_in_r²SCAN": {"C_Q_MHz": 162, "η": 0.72}, "C_Q_MHz": {"r²SCAN": -229, "LAK": -240, "HSE06": -246}, "η": {"r²SCAN": 0.65, "LAK": 0.63, "HSE06": 0.64}}], "other_atoms_within_4_Å": {"columns": "the atom (and its neighbours), its distance from the defect in Å, C_Q in MHz in the perfect film in r²SCAN, the same here in r²SCAN, LAK and HSE06, and η here in r²SCAN", "rows": ["Zn 45 (3 O and 1 H, was 4 O) 1.68 33.4 30.5 31.1 31.0 0.21", "Zn 64 (3 O, was 4 O) 1.98 15.0 -11.8 -11.6 -11.8 0.76", "Zn 67 (4 O, was 5 O) 2.00 16.5 -21.2 -21.5 -21.6 0.18", "O 143 (InGa2, was In2Ga2) 2.50 -3.51 -4.24 -4.05 -4.36 0.96", "O 90 (In2Zn2) 2.60 -2.94 2.53 2.34 2.68 0.46", "O 155 (Zn4) 2.61 2.56 1.82 1.77 1.87 0.44", "O 132 (In3Zn2) 2.65 -2.40 -2.54 -2.42 -2.62 0.21", "O 96 (InGaZn2) 2.65 -2.44 3.01 2.94 3.10 0.94", "Ga 30 (4 O) 2.96 17.1 -15.7 -15.6 -16.3 0.70", "O 107 (In2Zn2, was InZn2) 2.96 3.15 4.51 4.20 4.68 0.66", "O 154 (InGa2) 2.96 4.81 4.37 4.14 4.58 0.38", "O 83 (InGaZn2) 3.01 2.07 2.05 1.98 2.16 0.80", "Zn 37 (4 O) 3.13 16.0 17.8 18.1 18.1 0.27", "O 109 (InZn3) 3.21 2.87 2.56 2.38 2.73 0.32", "O 122 (InZn3) 3.27 3.86 2.96 2.80 3.12 0.64", "O 148 (InZn3) 3.28 1.07 0.89 0.87 0.93 0.43", "O 82 (In2Zn2) 3.30 -2.55 -2.40 -2.29 -2.57 0.99", "Ga 33 (4 O) 3.34 14.5 12.1 12.2 12.4 0.28", "O 127 (In2Zn2) 3.49 3.73 4.18 3.96 4.34 0.53", "O 144 (InGaZn2) 3.62 4.37 4.25 3.99 4.41 0.44", "Zn 51 (4 O) 3.69 11.7 11.7 12.0 11.9 0.77", "O 99 (Ga2Zn) 3.74 5.30 5.29 4.92 5.52 0.43", "In 1 (5 O) 3.80 224 -225 -224 -237 0.69", "In 22 (5 O) 3.85 121 128 126 136 0.56", "In 0 (6 O) 3.98 -102 142 140 148 0.04", "O 77 (InGa2) 3.99 5.00 4.81 4.53 4.98 0.10"]}, "run_times": ["r²SCAN ground state, with core levels and field gradients, in VASP, 2 runs (162 atoms): 612 to 774 s each on 16 vCPUs (AMD EPYC, Intel Xeon).", "LAK ground state, with core levels and field gradients, in VASP (162 atoms): 822 s on 16 vCPUs (AMD EPYC).", "HSE06 ground state, with core levels and field gradients, in VASP (162 atoms): 3,430 s on 16 vCPUs (Intel Xeon)."]}